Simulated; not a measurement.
{"formula": "Y2Ni3PdGa4", "space_group": "P-4m2", "property": "surface energy and work function", "of": {"face": "(1 0 0)", "terminations": ["YNiPdGa2, with YNi2Ga2 at 2.00 Å beneath it as cut", "YNi2Ga2, with YNiPdGa2 at 2.00 Å beneath it as cut"]}, "method": {"name": "r²SCAN on a slab", "program": "dft", "known_error": "In our r²SCAN tests, work functions were 0.2 eV too low on average and up to 0.7 (37 faces of 16 crystals), and five elements' mean surface energies within 21% of measurement; compounds' are untested."}, "notes": ["The slab has no spin, so any moment that Ni would take up at the face is left out.", "The surface stress is rough: in our test on one face of a metal, it went from 0.8 to 1.9 N/m with the mesh and the thickness.", "The cut breaks 14.6 Y–Ga (3.10 to 3.15 Å), 12.2 Y–Ni (3.03 to 3.37 Å), 7.3 Ni–Ga (2.42 to 2.47 Å), 4.9 Ga–Ga (2.83 Å), 4.9 Ni–Pd (2.83 Å), 2.4 Pd–Ga (2.47 Å) and 2.4 Y–Pd (3.37 Å) bonds per nm², for the two new faces together.", "The slab's two sides differ, so its energy and stress are their means, and any pair of numbers is in the order of the terminations.", "The slab is bare and stoichiometric. A learned potential (PET-OMat) chose its cut and starting positions, from which r²SCAN relaxed it, with its middle held. A reconstruction may have been missed, and no other thickness was tried."], "structure": {"cell": {"a": 4.003, "c": 10.272}, "sites": [["Y", "2g", 0, 0.5, 0.2635], ["Ni", "1a", 0, 0, 0], ["Ni", "2g", 0, 0.5, 0.632], ["Pd", "1b", 0.5, 0.5, 0], ["Ga", "1c", 0.5, 0.5, 0.5], ["Ga", "1d", 0, 0, 0.5], ["Ga", "2g", 0, 0.5, 0.8596]], "relaxed_in": "r²SCAN", "starting_structure": "a calculated one from the Alexandria database", "slab": {"atoms": 30, "thickness_A": 12.0, "surface_cell": {"a": 4.0, "b": 10.27, "gamma": 90.0}}}, "values": {"mean_surface_energy_J_per_m2": 1.5, "work_function_eV": [4.03, 4.03], "mean_tensile_surface_stress_averaged_over_directions_N_per_m": 0.9, "outer_atoms_move_out_from_slab_middle_A": [{"Y": -0.24, "Ni": 0.01, "Pd": -0.2, "Ga": {"least": 0.01, "greatest": 0.13}}, {"Y": -0.25, "Ni": {"least": -0.36, "greatest": 0.03}, "Ga": 0.13}]}, "ground_state": {"method": "r²SCAN", "program": "dft", "energy_above_hull_meV_per_atom": 19, "magnetic_order": "none"}, "run_times": {"this_property": ["The learned potential PET-OMat, first guess at the structure, which DFT may not use (10 atoms): 10 s on 4 vCPUs (AMD EPYC).", "The learned potential PET-OMat, screening and relaxations of candidate slabs, 3 runs (at most 112 atoms): from 32 s (1 face) to 4.9 min (13 faces) on 16 vCPUs (AMD EPYC), summing to 6.0 min.", "r²SCAN relaxation in a fixed cell, 3 runs (cell with vacuum): from 40 s (20 atoms, 81 k-points, 4 steps) to 2.4 min (50 atoms, 28 k-points, 5 steps) on 16 vCPUs (Intel Xeon), summing to 4.1 min.", "r²SCAN single point, 6 runs: from 12 s (10 atoms, 1,372 k-points) to 4.0 min (10 atoms, 1,350 k-points) on 16 vCPUs, summing to 8.3 min.", "Together these used 4.9 vCPU-hours.", "These runs were for 3 cuts of its faces together."]}}